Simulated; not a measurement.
{"formula": "SrLaN4", "space_group": "C2", "property": "electric field gradients and quadrupole couplings", "method": {"name": "r²SCAN", "program": "dft", "known_error": "In our tests on 74 crystals, 83 quadrupole couplings of various elements lay typically 10% from the measured ones, and within 25% four times in five, though small ones can be far off."}, "notes": ["The gradients are for atoms at rest. Vzz is the tensor's principal value of largest size. A coupling is the size of eQVzz/h, for the isotope's tabulated quadrupole moment Q (Stone, IAEA, INDC(NDS)-0833, 2021). A site's number counts its element's sites in the structure's order."], "caution": "Some of these results are doubtful; see the notes after them.", "values": {"sites": {"Sr": {"Vzz_1e21_V_per_m2": 3.89, "asymmetry": 0.39, "isotope": "87Sr", "quadrupole_coupling_size_MHz": 28.7, "highest_NQR_line_MHz": 4.72}, "La": {"Vzz_1e21_V_per_m2": 9.02, "asymmetry": 0.44, "isotope": "139La", "quadrupole_coupling_size_MHz": 44.9, "highest_NQR_line_MHz": 9.43}, "N1": {"Vzz_1e21_V_per_m2": 1.07, "asymmetry": 0.65, "Vzz_axis": "at 87° to its shortest bond (to N)", "isotope": "14N", "quadrupole_coupling_size_MHz": 0.531, "highest_NQR_line_MHz": 0.485}, "N2": {"Vzz_1e21_V_per_m2": -1.26, "asymmetry": 0.41, "Vzz_axis": "at 85° to its shortest bond (to N)", "isotope": "14N", "quadrupole_coupling_size_MHz": 0.625, "highest_NQR_line_MHz": 0.533}}}, "structure": {"cell": {"a": 6.653, "b": 4.142, "c": 6.72, "beta": 104.31}, "sites": [["Sr", "2a", 0, 0, 0], ["La", "2b", 0, 0.405, 0.5], ["N", "4c", 0.197, 0.8347, 0.6942], ["N", "4c", 0.2011, 0.5643, 0.2063]], "relaxed_in": "r²SCAN", "starting_structure": "a calculated one from the Open Quantum Materials Database"}, "ground_state": {"method": "r²SCAN", "program": "dft", "energy_above_hull_meV_per_atom": 23, "magnetic_order": "none"}, "notes_on_the_results": {"notes": ["By Löwdin's projections, N1's p orbital along the axis of Vzz holds 1.28 electrons, and the two across it 1.25 each on average; N2's p orbital along the axis of Vzz holds 1.33 electrons, and the two across it 1.24 each on average. These counts move charge from anions to cations, so they compare only between sites with like neighbours, and to about 0.03 electron. In our tests an imbalance of under 0.2 electron followed the gradient poorly.", "At Sr and La, a coarser mesh of k-points may change the gradient by up to a quarter, or by 0.04 × 10²¹ V/m² where it is small."]}, "run_times": {"this_property": ["r²SCAN single point with electric field gradients, 2 runs (6 atoms): 15 s (2,048 k-points) and 30 s (4,410 k-points) on 16 vCPUs (AMD EPYC).", "r²SCAN single point (6 atoms, 1,014 k-points): 35 s on 4 vCPUs (AMD EPYC).", "Together these used 14 vCPU-minutes."]}}